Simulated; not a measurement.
{"formula": "MgRuIr2Ga4", "space_group": "R-3m", "property": "Mössbauer parameters", "of": {"nucleus": "99Ru"}, "method": {"name": "r²SCAN", "program": "dft", "known_error": "In our tests its isomer shifts missed 11 measured ones by 0.06 mm/s on average, of a range of 1.9."}, "notes": ["The parameters are for atoms at rest. Velocities are for the γ ray of 89.4 keV. The coupling is eQVzz, for the excited level's tabulated quadrupole moment Q of +231 mb (Stone, IAEA, INDC(NDS)-0833, 2021).", "The isomer shift is against Ru metal, from the density at the nucleus by a straight line that is fitted to the measured shifts of 11 sites. Four of those are complex ions, which we calculated in salts of our own choice. We haven't compared this nucleus's calculated couplings with measured ones.", "Spin–orbit coupling is left out, which can move the gradients at and beside Ir. In our tests it moved some heavy elements' by next to nothing, and Bi's in Bi₂Se₃ by over half."], "caution": "Some of these results are doubtful; see the notes after them.", "values": {"sites": {"Ru": {"isomer_shift_mm_per_s": -0.75, "quadrupole_coupling_mm_per_s": -0.08, "Vzz_1e21_V_per_m2": -1.08, "asymmetry": 0, "Vzz_axis": "along c (towards a neighbouring Ga)"}}}, "structure": {"cell": {"a": 4.296, "c": 21.36}, "sites": [["Mg", "3a", 0, 0, 0], ["Ru", "3b", 0, 0, 0.5], ["Ir", "6c", 0, 0, 0.2536], ["Ga", "6c", 0, 0, 0.1305], ["Ga", "6c", 0, 0, 0.3795]], "relaxed_in": "r²SCAN", "starting_structure": "a calculated one from the Alexandria database"}, "ground_state": {"method": "r²SCAN", "program": "dft", "energy_above_hull_meV_per_atom": 105, "magnetic_order": "none"}, "notes_on_the_results": {"notes": ["At Ru, a coarser mesh of k-points changes the quadrupole coupling by 0.01 mm/s.", "By Löwdin's projections, Ru's d orbitals hold 7.62 electrons, and dxy + dx²−y² − (dxz + dyz)/2 − dz² is −0.02, with z along the axis of Vzz. These counts move charge from anions to cations, so they compare only between sites with like neighbours, and to about 0.03 electron. A positive imbalance makes Vzz more positive, but uneven p orbitals, which aren't counted, often outweigh it."]}, "run_times": {"this_property": ["r²SCAN single point with electric field gradients (8 atoms, 4,000 k-points): 13 s on 16 vCPUs (AMD EPYC).", "r²SCAN single point with electric field gradients (8 atoms, 1,728 k-points): 32 s on 4 vCPUs (Intel Xeon).", "r²SCAN single point (8 atoms, 864 k-points): 31 s on 4 vCPUs (Intel Xeon).", "Together these used 7.7 vCPU-minutes."]}}